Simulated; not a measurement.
{"formula": "MgPdAgIn", "space_group": "F-43m", "property": "electron–phonon coupling and superconductivity", "method": {"name": "Harmonic phonons and their coupling to the electrons by linear response in r²SCAN, without spin–orbit coupling, and then the isotropic Eliashberg equations, with an assumed μ* of 0.13, the conventional value (arXiv:cond-mat/9604124), which we take at the phonons' root mean square energy", "program": "dft", "known_error": "In our tests on 39 superconductors it gave 0.3 to 5.5 times the measured transition temperature, and typically 1.3 times, on 20 its λ was typically 1.5 times the value inferred from experiment, and a few metals that hardly superconduct, or don't, got transitions of up to 12 K."}, "notes": ["The mesh of phonons stands for a supercell 14 Å wide. The electrons' smearing of 0.4 eV, with which the phonons were calculated, can hide a weak charge-density wave. For the sums over the Fermi surface, the phonons and their coupling were interpolated onto a much denser mesh.", "A transition temperature of zero means that none was found down to 0.1 K."], "caution": "Some of these results are doubtful; see the notes after them.", "values": {"electron_phonon_coupling_lambda": 0.33, "lambda_by_the_element_that_moves": {"Mg": 0.04, "Pd": 0.11, "Ag": 0.11, "In": 0.08}, "three_lowest_branches_share_of_lambda_percent": 49, "most_strongly_coupled_share_of_the_zone_that_gives_half_of_lambda_percent": 44, "superconducting_temperature_K": 0.0, "superconducting_temperature_at_other_mu_star_K": {"0.10": 0.12, "0.16": 0}, "superconducting_temperature_anisotropic_K": 0.0, "sommerfeld_coefficient_with_phonon_enhancement_mJ_per_K2_per_mol_of_formula_units": 3.6, "states_of_both_spins_at_fermi_level_per_eV_per_atom": 0.28, "plasma_energy_eV": 8.2, "root_mean_square_fermi_speed_1e6_m_per_s": 1.26, "coupling_weighted_logarithmic_mean_phonon_energy_meV": 9.9, "coupling_weighted_root_mean_square_phonon_energy_meV": 13, "lambda_times_mean_square_phonon_energy_meV2": 59, "phonon_energy_below_which_half_of_lambda_lies_meV": 9.4, "highest_phonon_energy_meV": 30}, "structure": {"cell": {"a": 6.549}, "sites": [["Mg", "4a", 0, 0, 0], ["Pd", "4c", 0.25, 0.25, 0.25], ["Ag", "4d", 0.75, 0.75, 0.75], ["In", "4b", 0.5, 0.5, 0.5]], "relaxed_in": "r²SCAN", "starting_structure": "a calculated one from the Open Quantum Materials Database"}, "ground_state": {"method": "r²SCAN", "program": "dft", "energy_above_hull_meV_per_atom": 9, "magnetic_order": "none"}, "notes_on_the_results": {"notes": ["With an eighth of the points on the mesh for the Fermi surface, λ comes out within 1%. The full mesh's density of states is within 3% of the converged one. The phonons' own mesh wasn't refined. The phonons were calculated directly at none of the wavevectors that would double the primitive cell, so an instability there could be missed."]}, "run_times": {"this_property": ["r²SCAN single point (4 atoms, 5×5×5 k-mesh): 6 s on 4 vCPUs (Intel Xeon).", "r²SCAN relaxation, 2 runs (4 atoms, 4 steps): 9 s (8×8×8 k-mesh) and 24 s (14×14×14 k-mesh) on 4 vCPUs (Intel Xeon).", "r²SCAN DFPT electron–phonon coupling with its ground state, Boltzmann resistivity and Eliashberg equations (4 atoms, 9×9×9 k-mesh, 3×3×3 q-mesh, 22×22×22 fine k- and q-mesh): 6.8 min on 16 vCPUs (Intel Xeon).", "Together these used 1.8 vCPU-hours."]}}